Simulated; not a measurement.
{"formula": "Na2PuBr6", "space_group": "Pnnm", "property": "magnetic ordering temperature, exchange couplings and magnons", "method": {"name": "r²SCAN+U (U = 1 eV on Pu) fit to collinear orders' energies, with a classical Monte Carlo", "program": "The DFT code and UppASD 6.0.2", "known_error": "Our tests had too few crystals with such spins to give its error."}, "notes": ["These values belong to the calculated collinear order, which may well not be the real one, and another order would have others.", "The couplings are from the energies of collinear orders, with the relaxed crystal held. 11 runs were made, in cells of up to 36 atoms. The k-meshes have 8 to 18 points.", "The Curie–Weiss temperature is much rougher than an ordering temperature, and can have the wrong sign where couplings compete.", "With the same couplings, quantum spins S would have mean-field and Curie–Weiss temperatures (S + 1)/S times as large as these classical ones.", "With a U the couplings and magnons may still be too strong. Classical spins order too low, which can hide that in the temperature.", "The remaining notes are on the crystal's structure and ground state.", "With spin–orbit coupling a gap in r²SCAN+U is usually too narrow, so it needn't be nearer the real one than the gap without.", "r²SCAN+U can choose the wrong magnetic order, or give one to a crystal that really has none."], "caution": "Some of these results are doubtful; see the notes after them.", "values": {"curie_temperature_K": null}, "structure": {"cell": {"a": 6.673, "b": 7.409, "c": 12.254}, "sites": [["Na", "4e", 0, 0, 0.1778], ["Pu", "2c", 0, 0.5, 0], ["Br", "4g", 0.2295, 0.189, 0], ["Br", "8h", 0.2369, 0.6676, 0.1563]], "relaxed_in": "r²SCAN+U (U = 1 eV on Pu)", "starting_structure": "a calculated one from the Alexandria database"}, "ground_state": {"method": "r²SCAN+U", "program": "dft", "energy_above_hull_meV_per_atom": 0, "magnetic_order": "ferromagnetic", "kind_of_order_is_decided_in_this_method": false}, "notes_on_the_results": {"notes": ["The fit is too poor for any of the figures below to be given as a value. Such a misfit comes from couplings of more than two spins, from orbitals that are filled differently in different orders, or from longer couplings than could be fitted.", "They are fitted to E = −Σ J e·e over pairs of unit vectors, so a positive J favours parallel spins. There are 3 couplings, out to 7.9 Å, which take in those of longer bonds. The fit misses the energies by 0.03 meV per spin, where those energies span 0.38 meV per spin. The spins are Pu 4.0 μB, by the orders' net moments. Spin–orbit coupling is left out, and the functional describes the f moments of Pu badly, so what follows may be far from the truth.", "The chief couplings in meV, each with the first atom's number of such neighbours: Pu–Pu +0.04 (2 at 6.67 Å), +0.11 (2 at 7.41 Å), +0.01 (8 at 7.90 Å).", "All of one atom's couplings add up to: Pu +0.39 meV.", "In the model this order is stable against every small turn, so no spiral, canting or other order lies lower.", "In a classical Monte Carlo (UppASD) it orders at 1.0 K, against 1.5 K in mean field. The Curie–Weiss temperature is +1.5 K for these classical spins.", "Magnons, by UppASD's linear spin-wave theory without anisotropy: their band is 0.34 meV wide, and the stiffness D of ħω = Dq² is 1.5 meV Å², the geometric mean of three principal values that run from 0.88 to 3.3. That is an exchange stiffness A of 0.01 pJ/m.", "The remaining notes are on the crystal's structure and ground state.", "The ground state's moments on plutonium are the spins alone, without the orbital moments that spin–orbit coupling brings. The real moments on plutonium, and their order, may be quite different, or they may vanish.", "The magnetic order is undecided, since the lowest states are too close to rank with confidence."]}, "run_times": {"this_property": ["r²SCAN+U single point, 9 runs (36 atoms, spin-polarised): from 36 s (8 k-points) to 95 s (12 k-points) on 16 vCPUs, summing to 10 min.", "r²SCAN+U single point, 2 runs (18 atoms, 18 k-points, spin-polarised): 3.7 to 4.7 min each on 4 vCPUs (Intel Xeon).", "UppASD, classical Heisenberg Monte Carlo temperature scan with the model's ground state and spin waves (2 spins and 12 couplings per cell, supercells of some thousands of spins): 27 s on 16 vCPUs (AMD EPYC).", "Together these used 3.4 vCPU-hours."]}}